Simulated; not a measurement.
{"film": "amorphous In–Sn oxide (In:Sn = 9:1)", "defect": "a proton", "series": "Protons in whole cells of amorphous oxides, from film to film", "method": "Plane-wave PAW DFT in our DFT code, at the one k-point (¼, ¼, ¼) and at the film's own fixed lattice. r²SCAN found the structures, with the middle of a smooth cutoff at 330 eV in the searches and then at 540 eV. HSE06, DD-PBE0 and HISS are single points at those structures, at 510 eV. DD-PBE0 has 1/ε∞ = 0.242 of exact exchange, by the film's calculated ε∞, and HISS is a double range-separated hybrid. An even number of electrons was relaxed without spin, and then tested for a lower magnetic state in r²SCAN, but not in the hybrids. \"HSE06, relaxed\" has each structure converged again in HSE06. The search alone was at the k-point (½, ½, ½). A site is named by the metals about its O in the perfect film. The proton was relaxed from three starts on every O, and from more on the lower ones, with no anneal of the film. The hydride was relaxed in holes throughout the cell, and again about the lowest. A minimum or a hop wasn't kept if its atoms that move over 0.5 Å are 20 or more, and form a chain across the cell, and so join their own images. A glass can relax for good when it's disturbed. So at low or limiting minima the defect was undone and the film relaxed, and any gain of over 0.05 eV was added back there, and at each minimum that is nearer to that film than to the first. That test can miss a gain, so a low site may still owe some of its depth to one. It can also find a gain that a form hadn't taken, which puts that form too high. At −1, H was also searched throughout the cell as a hydroxyl beside two electrons that metals trap, mostly by drawing two metals together as the O between them made way, or by making room for a lone pair on any Sn, Sb or Ge. That search was at (¼, ¼, ¼), and passed over any form whose undoing left the glass itself lower. Each such form has its own correction for images. It had no hops, so how fast it arises is unknown. The table's energies are r²SCAN single points at 540 eV on the search's structures. An O's lowest minimum may also be one that the search for hops came upon, and the low sites were searched hardest. The cell's lowest were relaxed again at 540 eV. A formation energy has the Fermi level at the same method's conduction edge, with the atoms at rest, counts O from ½O₂ and H from ½H₂, and has Kumagai and Oba's correction for a charge's images, as the mean over the cell's converged structures at that charge. The level is the Fermi level at which the lowest forms that were found at the two charges tie, wherever they lie in the cell. It's counted from that edge, so one in the gap is negative. Lengths, charges and harmonic wavenumbers are r²SCAN's. A metal counts as bonded to O and to H within 2.65 and 2.45 Å for In and 2.6 and 2.35 Å for Sn. A bond to O is broken or made if it passes that by 0.15 Å on both sides.", "film's_making": "The film is modelled by 6 cubic and periodic cells of 153 atoms, with no surface and no hydrogen of their own. They're fully oxidised (In at +3, Sn at +4), so no cation dopes them, and they have no carriers. A learned potential cooled each from a melt, at 30 K/ps from 1,900 to 700 K, at no pressure. Its cations began mixed at random, and cells so small can't show whether they would separate. 6 more of this film's cells were dropped for beginning to crystallise. r²SCAN relaxed the cells to zero pressure, though a cube keeps a shear stress, mostly of 1 to 2 GPa, and aged them: it put a vacancy (neutral, and +2) or a proton at each O, or a hydride beside each metal atom, relaxed, undid that and relaxed again, and kept forms that were over 0.04 eV lower with no O–O or metal–metal bond. A wider search can still find lower ones. A sputtered or ALD film isn't made so, and its structure may differ.", "known_errors": "The following tests are of the same methods in amorphous In–Ga–Zn oxides, and not in this film. In six cells of different compositions, r²SCAN's search for the proton went on with more starts at every O and about 70% more hops, which lowered the lowest site in one, by 0.06 eV. An anneal by a learned potential, of 32 ps at up to 900 K, then led to a deeper site in two, by 0.12 and 0.18 eV (9 and 15% of the long-range barrier), or in all six, by up to 0.5, if changes that span the cell count. None of those cells was of lowered density. Some of a site's depth in a hybrid may be a gain of the film's that r²SCAN lacks. The remaining tests were of defects at single sites in such films. Forms in five compositions were relaxed again in cells eight times as large, in r²SCAN at the lower cutoff and with no new search. Some bare vacancies then gave their electrons to the band, and fell by 0.4 to 1.5 eV (30% of r²SCAN's gap or more), so the small cell can hold forms that a film wouldn't. They were all three neutral ones whose filled level lay within 0.3 eV of the conduction edge, three of 13 from there to 0.7, and seven of nine at +1 within 0.6, but none of 13 deeper forms. With electrons kept at the defect, 39 levels moved by 0.05 eV (root mean square; 4% of that gap), and 81 formation energies by 0.06, but 20 others, in which more than five atoms move over 0.5 Å, by 0.18 (15%). At the same structures, 16 r²SCAN levels differed in VASP by 0.04 eV, and 40 formation energies by 0.07 (root mean squares; 3 and 5% of the gap). From each method's conduction edge, 29 levels lay on average 0.57 eV higher in r²SCAN than in the RPA with G₀W₀'s edge, and 0.40 higher in HSE06 (19 and 14% of G₀W₀'s gap). DD-PBE0's and HISS's differed from the RPA's by 2 and 5% of it (root mean squares), though their gaps are 17% wider. Those tests were made before the hydroxyl was searched at −1. With about twice the starts its energy stayed within 0.05 eV at 17 of 24 sites, fell at six, by up to 0.3 eV (about 25% of r²SCAN's gap), and rose at one, by 0.4. A site then also starts from the whole cell's other minima, which lowered about one in eight, by a median of 0.3 eV and up to 1.2. Others may be missed by as much. In cells eight times as large, 20 forms with two electrons trapped beside one H were relaxed again too. Five of the nine whose filled level lay over r²SCAN's conduction edge or within 0.3 eV of it gave them to the band, but none of 11 deeper ones. With their electrons kept, their levels moved by 0.05 eV (root mean square; 3% of r²SCAN's gap). With the hydroxyl, 13 r²SCAN levels differed in VASP by 0.02 eV (2% of the gap), and 11 lay on average 0.57 eV over the RPA's, HSE06's 0.36 over, DD-PBE0's 0.04 under and HISS's 0.06 over (19, 12, 1 and 2% of G₀W₀'s gap). The correction for images puts its whole charge at the H, which by a model of two point charges lowers its level by about 0.02 eV.", "lab_check": "Nothing that this method gives for defects in this film has been checked against measurements. Against six measured amorphous oxides with Sn or Mg, HSE06's gaps were on average 31% too narrow, and HISS's and DD-PBE0's 12 and 15% off (root mean squares). What follows is of the same method in oxides of In, Ga and Zn alone. We found no measured thermodynamic level or formation energy of this defect in an amorphous film, so those and their trends with composition are unchecked. r²SCAN and HSE06 make H a shallow donor in crystalline ZnO, In₂O₃ and β-Ga₂O₃, as H or muonium is observed to be, while DD-PBE0 and HISS put its (+1/−1) level 0.3 eV under β-Ga₂O₃'s conduction edge. In dense amorphous InGaZnO₄ each method makes the lowest H⁺ stabler than the lowest H⁻ up to the conduction edge, in all eight cells, and in HSE06 no neutral atom was stable at any of 58 sites, as measured carriers and muons imply. A hydroxyl beside two trapped electrons, which was searched after that check, is stabler than the cell's lowest H⁺ at the edge in one of them in DD-PBE0 and HISS, and in none in r²SCAN or HSE06. With no bar set, H⁻'s filled level there (at the 50 or so sites where it stood out from the valence band) was on average 27% shallower in HSE06 than a measured state that grows with H but may be OH's, and 3 to 6% deeper in HISS and DD-PBE0. Five of hydrogen's harmonic wavenumbers in crystalline ZnO and In₂O₃ were 5.3% from measured ones in r²SCAN (root mean square, with the stretches' anharmonicity taken out), which just misses our bar of 5%. HSE06's gap of amorphous InGaZnO₄ is 21% under measured ones, and DD-PBE0's and HISS's are 8 to 9% over.", "cell": {"name": "cell 5", "atoms": "In54 Sn6 O93", "side_Å": 12.55, "film's_density_g/cm³": 6.94, "defects_per_cm³": "5e+20"}, "table_in_r²SCAN": {"columns": "the O and its metals; and at its lowest minimum, H's distances to that O and to the next in Å, the furthest move of an atom of the film in Å, and the energy. Energies are in eV, over the table's lowest.", "rows": ["60 In4 0.990 1.79 0.9 1.13", "61 In3Sn 0.977 2.08 0.7 1.48", "62 In4 0.979 1.99 0.5 0.32", "63 In4 0.983 2.04 0.8 1.05", "64 In3 0.979 1.80 0.4 0.28", "65 In4 0.979 2.22 0.8 1.01", "66 In4 1.065 1.43 0.5 0.92", "67 In4 1.009 1.53 0.4 0.74", "68 In4 0.989 1.74 0.6 0.71", "69 In3 0.987 1.74 0.4 0.42", "70 In3 0.977 1.93 0.3 0.25", "71 In4 1.002 1.66 0.3 0.87", "72 In4 0.978 1.84 0.8 1.06", "73 In3 0.998 1.68 0.4 0.33", "74 In4 0.988 1.89 0.4 1.26", "75 InSn2 0.986 1.95 0.2 1.19", "76 In4 1.010 1.70 0.6 0.55", "77 In2Sn 0.967 2.52 0.3 0.80", "78 In3 0.976 1.95 0.2 0.23", "79 In4 0.975 2.17 0.3 0.78", "80 In3Sn 0.986 1.78 0.3 0.69", "81 In4 1.028 1.61 0.5 1.63", "82 In2Sn 0.989 1.83 0.3 0.79", "83 In3Sn 0.978 1.89 1.3 0.16", "84 In4 0.978 1.98 0.4 0.86", "85 In4 0.971 2.43 0.8 0.42", "86 In3 0.999 1.62 0.2 0.18", "87 In4 1.000 1.73 1.6 0.64", "88 In3Sn 1.035 1.55 1.3 1.00", "89 In4 0.975 2.12 0.5 1.10", "90 In4 1.021 1.60 0.4 0.71", "91 In4 0.989 1.76 0.5 0.78", "92 In3Sn 1.032 1.42 0.9 0.87", "93 In4 0.999 1.72 0.6 1.34", "94 In3Sn 0.981 1.90 0.7 0.65", "95 In4 0.995 1.60 0.3 0.87", "96 In3Sn 1.007 1.57 0.3 1.67", "97 In3Sn 0.977 1.92 0.5 0.67", "98 In4 1.003 1.61 0.5 0.64", "99 In3 0.984 2.01 0.2 0.20", "100 In2Sn 0.987 1.68 0.9 0.55", "101 In3 1.007 1.62 1.7 0.48", "102 In4 1.037 1.49 1.1 0.75", "103 In4 1.037 1.57 0.5 0.75", "104 In4 0.985 2.08 0.6 1.10", "105 In3 1.023 1.46 0.2 0.44", "106 In3Sn 0.996 1.83 0.5 0.69", "107 In4 0.962 2.30 0.4 1.41", "108 In3Sn 1.000 1.59 0.3 1.59", "109 In4 1.003 1.74 0.8 0.84", "111 In4 0.997 1.67 0.9 0.76", "112 In3 1.037 1.50 0.5 0.42", "113 In3 0.970 2.29 0.2 0.00", "114 In3Sn 1.006 1.73 0.5 0.81", "115 In2Sn 0.989 1.90 0.2 0.17", "116 In2Sn 0.973 2.19 0.1 0.65", "117 In4 1.008 1.63 0.5 0.83", "118 In4 1.033 1.53 0.5 1.11", "119 In3 1.010 1.61 0.4 0.68", "120 In4 0.992 1.76 1.7 0.00", "121 In4 1.002 1.59 0.4 1.27", "122 In3Sn 1.009 1.60 0.4 0.81", "123 In2Sn 0.974 2.05 0.8 0.76", "124 In4 0.986 1.78 0.4 0.85", "125 In4 1.011 1.67 0.5 0.42", "126 In3Sn 1.001 1.58 0.6 0.66", "127 In4 1.031 1.55 0.5 0.70", "128 InSn2 1.010 1.62 0.4 0.47", "129 In2Sn 0.979 2.04 0.3 0.97", "130 InSn2 0.990 1.85 0.6 0.55", "131 In4 0.975 1.94 0.6 0.47", "132 In2Sn 1.035 1.52 0.5 0.55", "133 In2Sn 0.968 2.18 0.5 1.09", "134 In3Sn 1.026 1.50 0.3 1.01", "135 In4 0.996 1.71 0.3 0.50", "136 In4 0.990 1.72 0.2 1.10", "137 In4 0.994 1.74 0.6 1.08", "138 In4 0.994 1.81 0.5 0.29", "139 In4 0.982 2.03 0.7 0.29", "140 In4 1.001 1.62 1.0 0.65", "141 In2Sn 0.976 2.30 0.3 0.31", "142 In4 0.999 1.68 0.8 0.73", "143 In4 1.023 1.54 0.4 0.99", "145 In2Sn 0.996 1.67 0.6 0.10", "146 In3Sn 0.982 1.85 0.3 0.82", "147 In4 1.005 1.81 0.9 1.06", "148 In4 0.986 2.02 0.8 0.82", "149 In4 1.001 1.88 0.5 0.90", "150 In4 0.967 2.38 0.3 0.99", "151 In3Sn 0.981 2.15 0.6 1.44", "152 InSn2 1.007 1.53 0.5 0.70"], "mean_eV": 0.75, "standard_deviation_eV": 0.37, "mean_by_metals_eV": {"In3": "0.33 at 12 sites", "In2Sn": "0.62 at 11 sites", "InSn2": "0.73 at 4 sites", "In4": "0.83 at 48 sites", "In3Sn": "0.94 at 16 sites"}}, "O_on_which_no_minimum_was_kept": {"In3": 1, "In3Sn": 1}, "cell's_gap_eV": {"r²SCAN": 1.13, "HSE06": 2.03, "DD-PBE0": 2.64, "HISS": 2.96, "HSE06, relaxed": 2.07}, "lowest_at_charge_+1": [{"site": "O 120 (In4)", "its_metals_in_the_perfect_film_(and_how_many_O_each_has)": "In at 2.09 Å (6 O), In at 2.20 Å (5 O), In at 2.23 Å (6 O), In at 2.25 Å (6 O)", "hydrogen_is": "a hydroxyl", "hydrogen": [{"nearest_O_Å": 0.991, "next_O_Å": 1.77, "between_those_O_Å": 2.72, "nearest_O's_metals": "In at 2.23 Å (6 O), In at 2.27 Å (6 O), In at 2.39 Å (6 O)", "Bader_charge_e": 0.62}], "H's_wavenumbers_cm⁻¹": [3212, 1070, 829], "film's_change": {"furthest_move": "In by 1.73 Å", "move_over_0.5_Å": "2 In and 3 O", "bonds_broken": "7 In–O", "bonds_made": "7 In–O"}, "atoms_within_3.5_Å_xyz": "H 0.00 0.00 0.00; O -0.32 -0.18 0.92; O 0.26 0.85 -1.53; O -2.36 1.02 -0.70; In 1.29 0.58 2.26; In -2.19 -0.99 -1.34; In -2.21 1.22 1.36; O 1.73 2.19 0.97; O 1.88 -1.72 -1.66; In -0.83 -1.97 2.21; In 1.31 2.75 -0.99; O -2.32 -2.32 0.27; Sn -1.43 1.88 -2.32; O 0.08 -3.23 0.74; O 3.08 -0.40 1.33; O -0.77 1.65 2.86", "formation_energy_eV": {"r²SCAN": -1.57, "HSE06": -1.43, "DD-PBE0": -1.16, "HISS": -1.0, "HSE06, relaxed": -1.4}}, {"site": "O 113 (In3)", "its_metals_in_the_perfect_film_(and_how_many_O_each_has)": "In at 2.16 Å (6 O), In at 2.25 Å (6 O), In at 2.26 Å (6 O)", "hydrogen_is": "a hydroxyl", "hydrogen": [{"nearest_O_Å": 0.971, "next_O_Å": 2.3, "between_those_O_Å": 3.24, "nearest_O's_metals": "In at 2.26 Å (6 O), In at 2.37 Å (6 O), In at 2.56 Å (6 O)", "Bader_charge_e": 0.55}], "H's_wavenumbers_cm⁻¹": [3652, 882, 720], "film's_change": {"furthest_move": "In by 0.22 Å"}, "atoms_within_3.5_Å_xyz": "H 0.00 0.00 0.00; O 0.31 0.20 0.90; O -0.86 -1.06 -1.85; O 2.18 0.62 -1.21; In 1.28 2.21 0.52; In -0.46 -2.71 -0.24; O 1.53 -2.23 -0.63; In -1.52 1.25 1.99; In 1.27 -0.90 -2.40; In 2.13 -1.53 1.34; O -0.89 2.75 0.63; O -3.14 0.41 0.69; O 0.28 -2.68 1.82; In -3.08 -0.64 -1.12; O -2.43 -2.36 0.20", "formation_energy_eV": {"r²SCAN": -1.57, "HSE06": -1.46, "DD-PBE0": -1.19, "HISS": -1.12, "HSE06, relaxed": -1.43}}, {"site": "O 120 (In4)", "its_metals_in_the_perfect_film_(and_how_many_O_each_has)": "In at 2.09 Å (6 O), In at 2.20 Å (5 O), In at 2.23 Å (6 O), In at 2.25 Å (6 O)", "hydrogen_is": "a hydroxyl", "hydrogen": [{"nearest_O_Å": 0.994, "next_O_Å": 1.7, "between_those_O_Å": 2.65, "nearest_O's_metals": "In at 2.21 Å (6 O), In at 2.28 Å (6 O), In at 2.36 Å (6 O)", "Bader_charge_e": 0.62}], "H's_wavenumbers_cm⁻¹": [3138, 1108, 875], "film's_change": {"furthest_move": "In by 1.62 Å", "move_over_0.5_Å": "2 In and 1 O", "bonds_broken": "4 In–O", "bonds_made": "5 In–O"}, "atoms_within_3.5_Å_xyz": "H 0.00 0.00 0.00; O -0.29 -0.11 0.95; O -0.09 0.40 -1.65; In -1.96 -0.89 -1.38; In 1.33 0.62 2.26; O -2.44 1.12 -0.69; In -2.16 1.27 1.35; O 1.80 2.22 0.95; In -0.78 -1.93 2.22; O 1.97 -1.67 -1.68; O -2.22 -2.25 0.22; O 0.15 -3.15 0.75; Sn -1.43 1.89 -2.32; O 3.10 -0.41 1.28; O -0.72 1.69 2.86; In 1.37 0.36 -3.15; In 1.52 2.95 -0.98", "formation_energy_eV": {"r²SCAN": -1.45, "HSE06": -1.26, "DD-PBE0": -0.99, "HISS": -0.77, "HSE06, relaxed": -1.24}}], "lowest_H⁻_at_charge_−1,_from_144_starts": [{"hydrogen_is": "H on metal", "hydrogen": [{"nearest_O_Å": 2.459, "its_metals": "In at 1.89 Å (5 O), In at 2.27 Å (5 O), In at 2.34 Å (6 O)", "Bader_charge_e": -0.46}], "H's_wavenumbers_cm⁻¹": [1333, 853, 700], "film's_change": {"furthest_move": "O by 0.21 Å"}, "atoms_within_3.5_Å_xyz": "H 0.00 0.00 0.00; In 0.32 -1.83 -0.30; In -2.22 0.35 -0.25; In 0.79 1.22 -1.82; O 0.04 2.44 -0.28; O -1.76 -1.60 -1.03; O 2.14 -1.14 0.94; O 0.83 -1.05 -2.23; O -1.88 0.61 1.74; O -1.26 0.78 -2.26; O -0.29 -2.51 1.69; In 2.35 0.69 2.21; O 0.66 -0.41 3.22; In -1.40 -0.94 3.00; O 3.08 0.93 -1.35", "formation_energy_eV": {"r²SCAN": 1.75, "HSE06": 1.61, "DD-PBE0": 1.34, "HISS": 1.16, "HSE06, relaxed": 1.57}}, {"hydrogen_is": "H on metal", "hydrogen": [{"nearest_O_Å": 2.411, "its_metals": "In at 1.81 Å (5 O), In at 2.11 Å (5 O)", "Bader_charge_e": -0.45}], "H's_wavenumbers_cm⁻¹": [1556, 923, 695], "film's_change": {"furthest_move": "O by 0.23 Å"}, "atoms_within_3.5_Å_xyz": "H 0.00 0.00 0.00; In -0.61 -0.05 1.71; In -1.12 -1.33 -1.20; O 0.84 -1.33 -1.83; In 2.06 -1.40 -0.10; O -1.57 0.75 -1.83; O 1.60 1.91 -0.47; O 1.68 -0.54 1.83; O -1.83 -1.68 0.89; In 0.32 1.83 -2.18; O -2.28 1.28 1.17; O 0.35 1.73 2.40; O 0.87 -3.03 0.71; In 0.52 3.11 0.91; O -0.80 3.20 -0.75; Sn -2.56 2.13 -0.61", "formation_energy_eV": {"r²SCAN": 1.76, "HSE06": 1.63, "DD-PBE0": 1.36, "HISS": 1.21, "HSE06, relaxed": 1.59}}], "level_(+1/−1)_with_H⁻_alone_at_−1,_from_the_conduction_edge_eV": {"r²SCAN": 1.66, "HSE06": 1.54, "DD-PBE0": 1.27, "HISS": 1.14, "HSE06, relaxed": 1.5}, "methods_agree_on_its_sign": true, "lowest_hydroxyls_beside_two_trapped_electrons_at_charge_−1,_from_362_starts": [{"hydrogen_is": "a hydroxyl", "hydrogen": [{"nearest_O_Å": 0.966, "next_O_Å": 2.32, "between_those_O_Å": 2.72, "nearest_O's_metals": "In at 2.14 Å (5 O), In at 2.17 Å (5 O), In at 2.63 Å (7 O)", "Bader_charge_e": 0.58}], "trapped_electrons": {"of_the_highest_filled_level": "In with 4 O has 23% (and gains 0.76 e), In with 5 O has 11% (and gains 0.26 e)", "closest_of_those_metals": "In–In at 2.91 Å, against 3.50 in the perfect film"}, "H's_wavenumbers_cm⁻¹": [3741, 860, 658], "film's_change": {"furthest_move": "O by 2.04 Å", "move_over_0.5_Å": "1 O", "bonds_broken": "1 In–O"}, "atoms_within_3.5_Å_xyz": "H 0.00 0.00 0.00; O 0.61 0.42 -0.62; O -1.98 -0.16 -1.19; O 0.20 1.74 1.60; O 0.16 -2.20 -0.90; In -0.30 -0.07 -2.53; In 0.18 2.52 -0.60; O 1.49 -0.91 2.00; O -2.04 -0.65 1.68; In 2.31 0.95 1.31; In -2.24 -1.80 -0.09; In -0.29 0.16 2.93; In 2.28 -1.85 -1.34; O 1.90 -0.29 -2.81; O 3.39 -0.41 -0.24; O -1.93 2.81 -0.69", "formation_energy_eV": {"r²SCAN": 1.16, "HSE06": 1.0, "DD-PBE0": 0.72, "HISS": 0.71, "HSE06, relaxed": 0.95}, "notes": ["Here, in r²SCAN, the highest filled level lies over the conduction edge or within 0.3 eV of it, so in a larger cell the band may take its electrons."]}, {"hydrogen_is": "a hydroxyl", "hydrogen": [{"nearest_O_Å": 0.977, "next_O_Å": 1.88, "between_those_O_Å": 2.8, "nearest_O's_metals": "In at 2.07 Å (5 O), In at 2.15 Å (6 O)", "Bader_charge_e": 0.61}], "trapped_electrons": {"of_the_highest_filled_level": "Sn with 3 O has 23% (and gains 1.04 e)"}, "H's_wavenumbers_cm⁻¹": [3488, 1090, 659], "film's_change": {"furthest_move": "Sn by 2.29 Å", "move_over_0.5_Å": "1 Sn and 4 O", "bonds_broken": "1 In–O and 4 Sn–O", "bonds_made": "4 In–O and 1 Sn–O"}, "atoms_within_3.5_Å_xyz": "H 0.00 0.00 0.00; O 0.71 0.66 0.12; O -1.44 -1.10 0.49; In -0.15 2.29 1.21; In 2.59 -0.20 0.08; O -1.70 2.05 -0.22; O 1.90 -2.12 -0.44; O -1.04 0.77 2.64; In -0.91 -1.52 2.54; In -3.10 0.42 0.31; Sn -1.30 -2.91 -0.41", "formation_energy_eV": {"r²SCAN": 1.55, "HSE06": 1.34, "DD-PBE0": 1.06, "HISS": 0.92, "HSE06, relaxed": 1.3}, "notes": ["The film doesn't go back once this form is undone, but in r²SCAN stays 1.87 eV over where it began, which could hide a gain of its own."]}], "that_level_with_the_lower_of_H⁻_and_a_hydroxyl_beside_two_trapped_electrons_eV": {"r²SCAN": 1.37, "HSE06": 1.23, "DD-PBE0": 0.96, "HISS": 0.91, "HSE06, relaxed": 1.19}, "methods_agree_on_that_one's_sign": true, "note_on_it": "In r²SCAN it rests on a shallow trap, whose electrons the band may take in a larger cell.", "notes": ["The defect was undone at 52 minima of charge +1, and the film gained under 0.05 eV at each."], "run_times": ["rough r²SCAN relaxations of a search, in our DFT code, 169 runs (153 to 154 atoms): 106 to 2,971 s each on 4 vCPUs (AMD EPYC, Intel Xeon).", "r²SCAN single points at the search's sites, with the search for lower states, in our DFT code, 4 runs (154 atoms): 69 to 90 s each on one H100.", "r²SCAN relaxation and single point, in our DFT code, 13 runs (153 to 154 atoms): 151 to 817 s each on 8 vCPUs (AMD EPYC, Intel Xeon).", "single points in HSE06, DD-PBE0, HISS, with the search for lower states, in our DFT code, 20 runs (153 to 154 atoms): 35 to 75 s each on one H100.", "HSE06 relaxation and single point, in our DFT code, 12 runs (153 to 154 atoms): 21 to 52 s each on one H100.", "single points in r²SCAN, HSE06, DD-PBE0, HISS, with the search for lower states, in our DFT code (153 atoms): 2,232 s on 32 vCPUs (AMD EPYC).", "single points in HSE06, with the search for lower states, in our DFT code (153 atoms): 894 s on 32 vCPUs (AMD EPYC).", "the whole cell's rough r²SCAN force constants, by finite differences, in our DFT code, 15 runs (154 atoms): 108 to 169 s each on one H100.", "r²SCAN saddle search and single point, in our DFT code, 8 runs (154 atoms): 189 to 669 s each on 8 vCPUs (AMD EPYC, Intel Xeon).", "HSE06 saddle search and single point, in our DFT code, 8 runs (154 atoms): 28 to 44 s each on one H100.", "the molecule H₂ in each method, in our DFT code (2 atoms): 97 s on 8 vCPUs (AMD EPYC).", "r²SCAN force constants by finite differences, in our DFT code, 11 runs (154 atoms): 237 to 1,480 s each on 8 vCPUs (AMD EPYC, Intel Xeon)."]}